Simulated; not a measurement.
{"formula": "Ni2Pd6Ag", "space_group": "P-6m2", "property": "altermagnetism and spin splitting", "method": {"name": "r²SCAN", "program": "dft", "known_error": "Its classing of a given order agreed with a second analysis for all 137 antiferromagnets in our tests, so it is as sure as the calculated order and structure."}, "notes": ["The remaining notes are on the crystal's structure and ground state.", "r²SCAN can give a metal moments that are too large, or that the real one lacks, and can choose the wrong order."], "caution": "Some of these results are doubtful; see the notes after them.", "values": {"is_altermagnet": false, "largest_spin_moment_within_a_sphere_μB": 1.18, "best_other_order_less_best_altermagnet_meV_per_magnetic_atom": -0.6}, "structure": {"cell": {"a": 2.75, "c": 20.127}, "sites": [["Ni", "2g", 0, 0, 0.3348], ["Pd", "2g", 0, 0, 0.1178], ["Pd", "2h", "1/3", "2/3", 0.2332], ["Pd", "2h", "1/3", "2/3", 0.4342], ["Ag", "1c", "1/3", "2/3", 0]], "relaxed_in": "r²SCAN", "starting_structure": "a calculated one from the Alexandria database"}, "ground_state": {"method": "r²SCAN", "program": "dft", "energy_above_hull_meV_per_atom": 83, "magnetic_order": "antiferromagnetic"}, "notes_on_the_results": {"notes": ["In the calculated order, spins are parallel out to 5.50 Å, and opposed in all of the Ni–Ni pairs at 6.65 Å and in all at 7.19 Å. The real crystal's pattern can be another.", "It isn't an altermagnet, since a translation takes one spin's atoms to the other's, which makes the two spins' bands the same at every k-point. Of the orders that were searched, the best altermagnet lies within 4 meV per Ni of it, which is too close to rank. That compares the best order of each sort on the structure and k-points of the search's rougher runs, and so leaves out what each gains by relaxing. The two oppose about the same shares of the near pairs of spins, so a list of orders by those shares may show them as one."]}}